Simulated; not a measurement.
{"formula": "TlGd(PO4)2", "space_group": "I-4m2", "property": "magnetocrystalline anisotropy and orbital moments", "method": {"name": "r²SCAN with spin–orbit coupling, in the projected form, by second variation, and then self-consistently", "program": "dft", "known_error": "On insulators of Gd and Eu in our tests, the results that passed our checks missed the measured anisotropy by up to 0.4 meV for each such atom. r²SCAN has no unique form for spins that can tilt. On 60 random magnets with small cells, in the DFT code but with older PAW data and coarser k-meshes, the spin–orbit part in its multicollinear form, which we trust less, differed from the projected form's by a median of 21%, and had the other sign for 6."}, "notes": ["These values belong to the calculated collinear order, which may well not be the real one, and another order would have others.", "A half-filled f shell has next to no orbital moment, so its own anisotropy is small. In our tests on gadolinium and on compounds of it and of europium, the results that passed our checks missed the measured anisotropy by up to 0.4 meV for each such atom in insulators, in r²SCAN, and by up to 1.8 in metals, in PBEsol.", "The anisotropy is for 0 K, and includes the dipolar energy. We haven't tested the orbital moments against measurements.", "The remaining notes are on the crystal's structure and ground state.", "The gap in r²SCAN is typically 20 to 30% too narrow, by our tests.", "r²SCAN can choose the wrong magnetic order, or give one to a crystal that really has none."], "caution": "Some of these results are doubtful; see the notes after them.", "values": {"anisotropy_constant_MJ_per_m3": 0.018, "anisotropy_energy_meV_per_magnetic_atom": 0.017, "easy_axis": "c", "direction_is_clear_of_the_known_error": false, "spin_magnetisation_T": 0.56, "orbital_moments_μB": {"spins along c": {"Gd": 0.014}, "spins along a": {"Gd": 0.013}}}, "structure": {"cell": {"a": 6.972, "c": 6.039}, "sites": [["Tl", "2a", 0, 0, 0], ["Gd", "2c", 0, 0.5, 0.25], ["P", "2b", 0, 0, 0.5], ["P", "2d", 0, 0.5, 0.75], ["O", "8i", 0.1727, 0, 0.6607], ["O", "8i", 0.3274, 0, 0.0899]], "relaxed_in": "r²SCAN", "starting_structure": "a calculated one, made by putting other elements into a structure from the Materials Project or the Crystallography Open Database and relaxing it with the learned potential PET-OMat"}, "ground_state": {"method": "r²SCAN", "program": "dft", "energy_above_hull_meV_per_atom": 26, "magnetic_order": "ferromagnetic", "kind_of_order_is_decided_in_this_method": false}, "notes_on_the_results": {"notes": ["Spin–orbit coupling is added to the collinear state by second variation, and then self-consistently. In r²SCAN the spin moments within atomic spheres are Gd 6.88 μB. Without spin–orbit coupling, and on a rough k-mesh, the gap is about 2.3 eV. With the coupling, the narrowest in the self-consistent runs is 2.29 eV.", "The easy axis comes out as c. Spins at right angles to it, along a, cost 0.0166 meV per magnetic atom more, so K = 0.0181 MJ/m³, to within about 0.0002 from the k-points and their smearing. K is less than semilocal functionals can miss by for half-filled f shells, so which direction is easier isn't settled.", "In meV per magnetic atom, the energy along a less that along c is made of +0.0156 from spin–orbit coupling in second variation, −0.0022 from making it self-consistent and +0.0033 from the dipolar fields between the atoms (without a sample's shape). Half the change in each element's spin–orbit energy is Tl −0.0027, Gd +0.0207, P +0.0001, O +0.0030. That splits what two elements cause together equally between them, and would add up to the first part if second order were exact. Here the shares add up to +0.0211, which is far from it, so they are at best a rough guide to which element causes the anisotropy.", "Orbital moments are means over a site's atoms, projected on orthogonalised (Löwdin) atomic orbitals, in second variation, and positive where parallel to the atom's spin.", "The anisotropy field 2|K|/M would be 0.082 T and the hardness 0.27, but no field, magnetic hardness or energy product is given as a value, since K's sign isn't settled.", "The dipolar part is summed over the spin density of the run without spin–orbit coupling. It leaves out each atom's field on itself, taking an atom to be all the points that lie nearest to it. With touching spheres as the atoms, it would be +0.0028 meV per magnetic atom, in place of +0.0033.", "In its projected form, r²SCAN sees the spin density only along the direction that is being tested, so a tilt of the spins away from that direction has no exchange field.", "The finest k-mesh has 512 points, with a smearing of 0.05 eV. The directions are compared by their free energies at that smearing. The PAW data and the cutoff, of 594 eV, are the defaults of the DFT code.", "The remaining notes are on the crystal's structure and ground state.", "The magnetic order is undecided, since the lowest states are too close to rank with confidence."]}, "run_times": {"this_property": ["r²SCAN single point (12 atoms, 4×4×4 k-mesh, spin-polarised): 32 s on 8 vCPUs (Intel Xeon).", "NumPy and SciPy, dipolar sum over the spin density: 11 s on 8 vCPUs (Intel Xeon).", "r²SCAN single point with force-theorem magnetic anisotropy, continued from the converged state (12 atoms, 4×4×4 k-mesh, 8×8×8 k-mesh for the non-self-consistent bands, spin-polarised): 2.1 min on 8 vCPUs (Intel Xeon).", "r²SCAN+SOC single point, 2 runs (12 atoms, 8×8×8 k-mesh, non-collinear): 2.2 to 3.7 min each on 8 vCPUs (Intel Xeon).", "Together these used 70 vCPU-minutes."]}}